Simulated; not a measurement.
{"formula": "V4InGaC2", "space_group": "P-6m2", "property": "relaxed structure and formation energy", "method": {"name": "r²SCAN", "program": "dft", "known_error": "On alloys and other crystals with few anions or none in our tests, it missed measured formation enthalpies by 0.05 eV per atom and volumes by 1.5% on average. Its competing phases and elements may have used any of our builds. Put on one zero, their energies agreed within 0.13 meV per atom in nine of ten, but about one magnetic run in fifty ended in another state."}, "notes": ["A learned potential took the relaxation's first steps, and DFT finished it. No distortion of lower symmetry was looked for, except any that an order of spins or orbitals brings, so the crystal may be unstable against one.", "The hull is built from a list of measured and predicted phases of these elements, in the same method. Most of those were relaxed by a learned potential and then loosely by DFT, which in a few left the potential's cell as it was.", "In our tests the cohesive energies of 22 transition metals missed by 0.4 eV per atom on average, and a compound carries its elements' errors in proportion.", "The states at the Fermi level are averaged over about 0.1 eV.", "A label such as V1 counts that element's sites, in the structure's order.", "Our list of phases has no other structure of this formula, so none was compared."], "values": {"formation_energy_eV_per_atom": -0.506, "energy_above_hull_meV_per_atom": 6, "cohesive_energy_eV_per_atom": 5.4, "band_gap_eV": 0.0, "states_at_fermi_level_per_eV_per_atom": 0.61, "unenhanced_sommerfeld_coefficient_mJ_per_K2_per_mol_of_atoms": 1.43, "density_g_per_cm3": 6.84, "volume_Å3_per_atom": 12.51, "magnetic_order": "none", "dimensions_of_bonding": 3, "is_polar": false, "nearest_neighbours_Å": {"V–C": 2.01, "V–Ga": 2.69, "V–In": 2.91}, "neighbours": {"V1": "3 C at 2.03 Å, 3 Ga at 2.69 Å and 9 V (3 at 2.74 and 6 at 2.97 Å)", "V2": "3 C at 2.01 Å, 9 V (3 at 2.74 and 6 at 2.97 Å) and 3 In at 2.91 Å", "In": "6 V at 2.91 Å and 6 In at 2.97 Å [anticuboctahedron]", "Ga": "6 V at 2.69 Å and 6 Ga at 2.97 Å [anticuboctahedron]", "C": "6 V (3 at 2.01 and 3 at 2.03 Å) [CV₆ octahedron, angles 86 to 95°]"}, "lowest_mixture_of_other_formulas": [{"formula": "V2GaC", "space_group": "P6_3/mmc", "share_of_atoms": 0.5, "formation_energy_eV_per_atom": -0.586, "structure_is_from": "the Materials Project"}, {"formula": "V2InC", "space_group": "P6_3/mmc", "share_of_atoms": 0.5, "formation_energy_eV_per_atom": -0.438, "structure_is_from": "the Materials Project"}], "energy_above_that_mixture_meV_per_atom": 6}, "structure": {"cell": {"a": 2.966, "c": 13.139}, "sites": [["V", "2g", 0, 0, 0.3418], ["V", "2h", "1/3", "2/3", 0.1788], ["In", "1a", 0, 0, 0], ["Ga", "1d", "1/3", "2/3", 0.5], ["C", "2i", "2/3", "1/3", 0.2594]], "relaxed_in": "r²SCAN", "before_relaxation": {"source": "a calculated one, made by putting other elements into a structure from the Materials Project or the Crystallography Open Database and relaxing it with the learned potential PET-OMat", "space_group": "P-6m2", "cell": {"a": 2.987, "c": 13.191}, "sites": [["V", "2g", 0, 0, 0.3419], ["V", "2h", "1/3", "2/3", 0.1784], ["In", "1a", 0, 0, 0], ["Ga", "1d", "1/3", "2/3", 0.5], ["C", "2i", "2/3", "1/3", 0.2596]]}}, "notes_on_the_results": {"notes": ["Through its 3 C, each V shares edges with 3 V, and corners with 9 V (V–C–V 94 to 179°). That count leaves out In and Ga.", "The formation energy is relative to bcc V, tetragonal In, α-Ga and graphite.", "No lower state came from starting with parallel or opposed spins."]}, "run_times": {"relaxation_and_ground_state": ["The learned potential PET-OMat, first guess at the structure, which DFT may not use (8 atoms): 8 s on 4 vCPUs (Intel Xeon).", "r²SCAN single point, 8 runs (8 atoms): from 7 s (432 k-points, light settings) to 19 s (432 k-points, spin-polarised, light settings) on 4 vCPUs, summing to 88 s.", "r²SCAN single point, 2 runs (8 atoms): 3 s (432 k-points, spin-polarised, light settings) and 4 s (1,156 k-points) on one H100 GPU.", "r²SCAN single point, 2 runs (16 atoms, spin-polarised, light settings): 20 s (216 k-points) and 26 s (288 k-points) on 16 vCPUs (Intel Xeon).", "r²SCAN relaxation (8 atoms, 441 k-points, 5 steps): 24 s on 4 vCPUs (Intel Xeon Platinum 8259CL).", "r²SCAN single point with band energies (8 atoms, 507 k-points, bands at 174 k-points): 22 s on 4 vCPUs (Intel Xeon 6975P-C).", "Together these used 22 vCPU-minutes and 7 s of an H100."]}}